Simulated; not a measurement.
{"formula": "Mg2Ga2SeS4", "space_group": "P-3m1", "property": "point defect", "of": {"defect": "Zn on Ga's site"}, "method": {"name": "HSE06 supercell at one k-point, with the atoms held where r²SCAN+rVV10 left them after a search in PBEsol, and corrected for its size", "program": "VASP 6.6.1, with our DFT code for the band gap and the permittivities, and pydefect 0.10.1 for the correction", "known_error": "Only two deep acceptors' levels were checked, which were 0.06 and 0.13 eV deeper than measured."}, "notes": ["Charges from +1 to −1 were calculated, in a supercell of 63 atoms whose images lie 9.9 Å apart. There, at one mean-value k-point, away from Γ, VASP relaxed ten defect structures with PBEsol, and then, with r²SCAN+rVV10, the best at each charge that the defect held. A relaxation stops, often at its first step in the second functional, once it is predicted to gain under 4 meV more in the first or 8 meV in the second, and that gain is counted. One that runs out of steps may have up to 50 meV left. The size correction (after Kumagai and Oba) uses a static permittivity of 7.3 to 10.8 by axis.", "Only the nearest neighbours are listed, so longer bonds may be left out."], "caution": "Some of these results are doubtful; see the notes after them.", "structure": {"cell": {"a": 3.734, "c": 15.343}, "sites": [["Mg", "2d", "1/3", "2/3", 0.1056], ["Ga", "2d", "1/3", "2/3", 0.6661], ["Se", "1a", 0, 0, 0], ["S", "2d", "1/3", "2/3", 0.3971], ["S", "2d", "1/3", "2/3", 0.8084]], "relaxed_in": "r²SCAN+rVV10", "starting_structure": "a calculated one, made by putting other elements into a structure from the Materials Project or the Crystallography Open Database and relaxing it with the learned potential PET-OMat"}, "values": {"host_band_gap_eV": 1.34, "stable_charges": [0, -1], "transition_levels": [{"charges": "0/-1", "above_valence_band_eV": null, "below_conduction_band_eV": null}]}, "ground_state": {"method": "r²SCAN+rVV10", "program": "our DFT code", "energy_above_hull_meV_per_atom": 42, "magnetic_order": "none"}, "notes_on_the_results": {"notes": ["VASP then ran HSE06 on two of the defect's structures and on the perfect cell, with the atoms held. Those are the states that were stable in r²SCAN or might become so, and the hybrid hasn't tested any other charge. The valence-band top is the perfect cell's highest level, moved by r²SCAN's step from its k-point to the true top, and the gap of 1.3 eV is HSE06's by our DFT code.", "A carrier is widely spread in the hybrid. In so small a cell its exchange with itself and the size correction then make its level too deep, so that isn't settled. In our tests such acceptors came out 0.15 to 0.35 eV deeper than measured.", "As the Fermi level rises through the gap, the defect's charge goes from 0 to −1. (0/−1) isn't settled, and came out 0.19 eV above the valence-band top and 1.15 eV below the conduction-band bottom. No positive state was found to be stable in the gap.", "Counting from the valence-band top, the study from r²SCAN+rVV10's energies, in the same gap, has (0/−1) shallow, about 0.16 eV from the valence-band top by a hydrogen-like model.", "At a charge of −1, it has 4 S at 2.23 to 2.42 Å, where Ga had 4 S at 2.18 to 2.36 Å. At a charge of 0, with one unpaired electron and 93% of the atoms' spin on seven Se, it has 4 S at 2.21 to 2.39 Å, where Ga had 4 S at 2.18 to 2.36 Å.", "At a charge of 0 a carrier has a wide orbital, which in so small a cell gains up to 0.10 eV too much by exchange with itself, so it may be bound that much less.", "The remaining notes are on the crystal's structure and ground state.", "At its size, the gap in r²SCAN+rVV10 is typically 20 to 40% too narrow, by our tests, and can be under half the real one."]}, "run_times": {"this_property": ["Our DFT code, r²SCAN single point (9 atoms, 72 k-points): 4 s on 4 vCPUs (Intel Xeon 6975P-C).", "Our DFT code, r²SCAN single point (9 atoms, 300 k-points): 3 s on 16 vCPUs (AMD EPYC).", "Our DFT code, r²SCAN single point with band energies, 3 runs (9 atoms, 144 k-points): from 10 s (bands at 4 k-points) to 38 s (bands at 95 k-points) on 4 vCPUs, summing to 61 s.", "Our DFT code, HSE06 single point (9 atoms, 98 k-points): 23 s on 16 vCPUs (Intel Xeon).", "Our DFT code, r²SCAN DFPT Γ-point phonons, permittivity and Born charges with their ground state (9 atoms, 144 k-points, 432-point k-mesh for the density and further k-points of its own for the field's response): 3.1 min on 4 vCPUs (Intel Xeon 6975P-C).", "pydefect, finite-size charge corrections, 10 runs: 1 to 2 s each on 4 vCPUs, summing to 19 s.", "Its runs, timed or not, include those on the perfect crystal, and the semilocal search for the defect's structures."]}}